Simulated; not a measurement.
{"formula": "KMnP", "space_group": "P4/nmm", "property": "relaxed structure and formation energy", "method": {"name": "r²SCAN+rVV10", "program": "dft", "known_error": "On compounds with a large volume per atom in our tests, it missed measured formation enthalpies by 0.06 eV per atom and volumes by 1.7% on average. Its competing phases and elements may have used any of our builds. Put on one zero, their energies agreed within 0.13 meV per atom in nine of ten, but about one magnetic run in fifty ended in another state."}, "notes": ["A learned potential took the relaxation's first steps, and DFT finished it. No distortion of lower symmetry was looked for, except any that an order of spins or orbitals brings, so the crystal may be unstable against one.", "The hull is built from a list of measured and predicted phases of these elements, in the same method. Most of those were relaxed by a learned potential and then loosely by DFT, which in a few left the potential's cell as it was.", "In our tests the cohesive energies of 22 transition metals missed by 0.4 eV per atom on average, and a compound carries its elements' errors in proportion.", "Its gap is called direct or indirect in the zone of the magnetic cell, which is twice as large as the crystal's primitive cell and folds its bands.", "Without a U, the gap in r²SCAN+rVV10 of a compound with moments on an open d shell can be several times too narrow.", "r²SCAN+rVV10 can choose the wrong magnetic order, or give one to a crystal that really has none."], "caution": "Some of these results are doubtful; see the notes after them.", "structure": {"origin_choice": 2, "cell": {"a": 4.192, "c": 7.607}, "sites": [["K", "2c", 0.25, 0.25, 0.3561], ["Mn", "2a", 0.75, 0.25, 0], ["P", "2c", 0.25, 0.25, 0.8235]], "relaxed_in": "r²SCAN+rVV10", "before_relaxation": {"source": "a calculated one from the Materials Project", "space_group": "P4/nmm", "origin_choice": 2, "cell": {"a": 3.791, "c": 10.645}, "sites": [["K", "2c", 0.25, 0.25, 0.2978], ["Mn", "2a", 0.75, 0.25, 0], ["P", "2c", 0.25, 0.25, 0.8761]]}}, "values": {"formation_energy_eV_per_atom": -0.696, "energy_above_hull_meV_per_atom": 0, "cohesive_energy_eV_per_atom": 3.34, "band_gap_eV": 1.2, "gap_is_direct": false, "least_direct_gap_eV": 1.39, "density_g_per_cm3": 3.11, "volume_Å3_per_atom": 22.28, "magnetic_order": "antiferromagnetic", "kind_of_order_is_decided_in_this_method": true, "net_moment_μB_per_formula_unit": 0.0, "dimensions_of_bonding": 3, "is_polar": false, "nearest_neighbours_Å": {"Mn–P": 2.49, "K–P": 3.26}, "neighbours": {"K": "5 P (4 at 3.26 and 1 at 3.56 Å) and 4 Mn at 3.43 Å [1 more P at 4.05 Å]", "Mn": "4 P at 2.49 Å and 4 Mn at 2.96 Å [MnP₄ tetrahedron, angles 107 to 115°]", "P": "4 Mn at 2.49 Å and 5 K (4 at 3.26 and 1 at 3.56 Å)"}, "shortest_distances_of_other_pairs_Å": {"K–K": 3.68}, "lowest_mixture_of_other_formulas": [{"formula": "KMn2P2", "space_group": "I4/mmm", "share_of_atoms": 0.833, "formation_energy_eV_per_atom": -0.67, "structure_is_by_analogy": true}, {"formula": "K", "share_of_atoms": 0.167}], "energy_above_that_mixture_meV_per_atom": -137}, "measured": ["Measured: volume 23.36 Å³/atom (diffraction)."], "notes_on_the_results": {"notes": ["The crystal's relaxation moved far from the starting structure.", "Through its 4 P, Mn shares edges with 4 Mn, and corners with 4 Mn (Mn–P–Mn 115°). That count leaves out K.", "The crystal's strongest bonds, judged by their lengths, formed layers before its relaxation, and now form a three-dimensional network. A bond that joins them, K–P, has shortened from 6.16 to 3.56 Å.", "The formation energy is relative to bcc K, antiferromagnetic δ-Mn (lower in r²SCAN+rVV10 than its usual form) and black P (measured enthalpies usually start from red P or else from white P, which lies higher)."]}, "run_times": {"relaxation_and_ground_state": ["r²SCAN+rVV10 single point, 17 runs: from 8 s (6 atoms, 288 k-points, light settings) to 16 s (6 atoms, 640 k-points, spin-polarised) on 4 vCPUs (AMD EPYC), summing to 3.6 min.", "r²SCAN+rVV10 single point, 19 runs (spin-polarised, light settings): from 7 s (12 atoms, 144 k-points) to 21 s (24 atoms, 121 k-points) on 16 vCPUs (AMD EPYC), summing to 3.7 min.", "r²SCAN+rVV10 relaxation, 11 runs (spin-polarised): from 6 s (12 atoms, 32 k-points, 2 steps) to 61 s (24 atoms, 64 k-points, 13 steps) on 16 vCPUs (AMD EPYC), summing to 4.2 min.", "r²SCAN+rVV10 relaxation, 2 runs (6 atoms, 64 k-points, spin-polarised): 9 s (2 steps) and 11 s (3 steps) on 4 vCPUs (AMD EPYC).", "r²SCAN+rVV10 single point with band energies, 2 runs (12 atoms, 128 k-points, spin-polarised): 8 s (bands at 16 k-points) and 12 s (bands at 42 k-points) on 16 vCPUs (AMD EPYC).", "Together these used 2.4 vCPU-hours."]}}